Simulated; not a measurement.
{"formula": "K2CdCl3F", "space_group": "Immm", "property": "relaxed structure and formation energy", "method": {"name": "r²SCAN+rVV10", "program": "dft"}, "notes": ["A learned potential took the relaxation's first steps, and DFT finished it. No distortion of lower symmetry was looked for, except any that an order of spins or orbitals brings, so the crystal may be unstable against one.", "The hull is built from a list of measured and predicted phases of these elements, in the same method. Most of those were relaxed by a learned potential and then loosely by DFT, which in a few left the potential's cell as it was.", "A label such as Cl1 counts that element's sites, in the structure's order.", "The formation energy is relative to bcc K, hcp Cd, Cl₂ molecules and F₂ molecules.", "Our list of phases has no other structure of this formula, so none was compared.", "The gap of a halide in r²SCAN+rVV10 is typically 25 to 35% too narrow, by our tests."], "values": {"formation_energy_eV_per_atom": -2.15, "energy_above_hull_meV_per_atom": 35, "cohesive_energy_eV_per_atom": 3.29, "band_gap_eV": 4.22, "gap_is_direct": false, "least_direct_gap_eV": 4.55, "density_g_per_cm3": 2.95, "volume_Å3_per_atom": 25.4, "magnetic_order": "none", "dimensions_of_bonding": 3, "is_polar": false, "nearest_neighbours_Å": {"Cd–F": 2.18, "Cd–Cl": 2.56, "K–Cl": 3.07}, "neighbours": {"K": "7 Cl (1 at 3.07, 2 at 3.16 and 4 at 3.38 Å) and 2 F at 3.43 Å", "Cd": "2 F at 2.18 Å (180° apart) and 4 Cl (2 at 2.56 and 2 at 2.63 Å) [CdF₂Cl₄ octahedron]", "Cl1": "2 Cd at 2.56 Å (180° apart) and 4 K at 3.16 Å", "Cl2": "1 Cd at 2.63 Å and 5 K (1 at 3.07 and 4 at 3.38 Å)", "F": "2 Cd at 2.18 Å (180° apart) and 4 K at 3.43 Å"}, "lowest_mixture_of_other_formulas": [{"formula": "K2CdCl2F2", "space_group": "I4/mmm", "share_of_atoms": 0.5, "formation_energy_eV_per_atom": -2.415, "structure_is_from": "Alexandria"}, {"formula": "K4CdCl6", "space_group": "R-3c", "share_of_atoms": 0.262, "formation_energy_eV_per_atom": -2.081, "structure_is_from": "the Materials Project"}, {"formula": "KCdCl3", "space_group": "Pnma", "share_of_atoms": 0.238, "formation_energy_eV_per_atom": -1.818, "structure_is_from": "the Materials Project"}], "energy_above_that_mixture_meV_per_atom": 35}, "structure": {"cell": {"a": 4.356, "b": 5.111, "c": 15.972}, "sites": [["K", "4i", 0, 0, 0.3569], ["Cd", "2a", 0, 0, 0], ["Cl", "2d", 0.5, 0, 0.5], ["Cl", "4i", 0, 0, 0.1647], ["F", "2b", 0, 0.5, 0.5]], "relaxed_in": "r²SCAN+rVV10", "before_relaxation": {"source": "a calculated one from the Alexandria database", "space_group": "Immm", "cell": {"a": 4.493, "b": 5.225, "c": 16.209}, "sites": [["K", "4i", 0, 0, 0.357], ["Cd", "2a", 0, 0, 0], ["Cl", "2d", 0.5, 0, 0.5], ["Cl", "4i", 0, 0, 0.1629], ["F", "2b", 0, 0.5, 0.5]]}}, "notes_on_the_results": {"notes": ["Through its 4 Cl and 2 F, Cd shares corners with 4 Cd (Cd–F/Cl–Cd 180°). That count leaves out K.", "No moments survive from a start with parallel spins.", "The band gap is indirect, from the zone-boundary point k = (0.5, 0.5, 0) to Γ. The least direct gap lies at Γ. Here k is in the reciprocal axes of the conventional cell."], "on_the_method": {"known_error": "On compounds with a large volume per atom in our tests, it missed measured formation enthalpies by 0.06 eV per atom and volumes by 1.7% on average. Its competing phases and elements may have used any of our builds. Put on one zero, their energies agreed within 0.13 meV per atom in nine of ten, but about one magnetic run in fifty ended in another state."}}, "run_times": {"relaxation_and_ground_state": ["The learned potential PET-MAD, first guess at the structure, which DFT may not use (7 atoms): 8 s on 4 vCPUs (AMD EPYC).", "r²SCAN+rVV10 single point, 2 runs (7 atoms): 12 s (240 k-points) and 22 s (64 k-points, spin-polarised) on 4 vCPUs (Intel Xeon).", "r²SCAN+rVV10 relaxation (7 atoms, 64 k-points, 5 steps): 12 s on 4 vCPUs (Intel Xeon).", "r²SCAN+rVV10 single point with band energies, 2 runs (7 atoms, 64 k-points): 7 s (bands at 9 k-points) and 19 s (bands at 60 k-points) on 4 vCPUs (Intel Xeon).", "Together these used 5.3 vCPU-minutes."]}}